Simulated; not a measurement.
{"formula": "Bi2Sn5S8", "space_group": "P-3m1", "property": "dielectric response", "method": {"name": "r²SCAN perturbation theory for the field, and r²SCAN+rVV10 finite displacements for the vibrations, at 0 K", "program": "dft", "known_error": "In our tests against measurements, in r²SCAN, electronic permittivities were typically 5% off (81 crystals)."}, "notes": ["HSE06, or a U, can also open a gap in a crystal that is really a metal, and an insulator's response then doesn't apply to it."], "caution": "The crystal's structure or ground state is in some doubt; see the notes after the results.", "values": {"static_permittivity": null, "electronic_permittivity": null, "ionic_permittivity": null, "refractive_index": null, "principal_refractive_indices": null, "birefringence": null, "reflectance_below_the_gap": null, "electronic_polarisability_Å3_per_formula_unit": null, "static_permittivity_tensor": null, "electronic_permittivity_tensor": null, "born_charges_e": null, "infrared_active_frequencies_cm-1": null, "permittivity_that_each_adds": null, "other_optical_frequencies_cm-1": null, "highest_polar_longitudinal_frequency_cm-1": null}, "structure": {"cell": {"a": 4.063, "c": 26.067}, "sites": [["Bi", "2c", 0, 0, 0.3942], ["Sn", "1a", 0, 0, 0], ["Sn", "2d", "1/3", "2/3", 0.1293], ["Sn", "2d", "1/3", "2/3", 0.741], ["S", "2c", 0, 0, 0.1935], ["S", "2d", "1/3", "2/3", 0.3223], ["S", "2d", "1/3", "2/3", 0.5524], ["S", "2d", "1/3", "2/3", 0.9355]], "relaxed_in": "r²SCAN+rVV10", "starting_structure": "a calculated one, made by putting other elements into a structure from the Materials Project or the Crystallography Open Database and relaxing it with the learned potential PET-OMat"}, "ground_state": {"method": "r²SCAN+rVV10", "program": "dft", "energy_above_hull_meV_per_atom": 72, "magnetic_order": "none"}, "notes_on_the_results": {"notes": ["No permittivity is given. In r²SCAN+rVV10 the crystal has no gap, so it screens a steady field completely.", "The crystal has no gap in r²SCAN+rVV10, and a separate run found one of 0.19 eV in HSE06. Band gap in HSE06, with spin–orbit coupling: none, or under 0.05 eV, against 0.19 eV without it.", "The remaining notes are on the crystal's structure and ground state.", "The ground state's bands, in r²SCAN+rVV10, touch or overlap only slightly, and that functional can close a real gap.", "Spin–orbit coupling takes the ground state's density of states at the Fermi level from 0.00 to 0.06 per eV per atom."]}}